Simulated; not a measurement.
{"formula": "Li3Bi2NpSe6", "space_group": "C2/m", "property": "band gap", "method": {"name": "HSE06, without phonons or spin–orbit coupling", "program": "dft", "known_error": "We have no test on such magnets, and in our tests on four magnetic dioxides of actinides HSE06 missed the measured gap by 0.3 eV on average."}, "notes": ["Whether the gap is direct is judged in the zone of the magnetic cell, which is twice as large as the crystal's primitive cell and folds its bands.", "Spin–orbit coupling, which is left out, may narrow this gap.", "In our tests on 266 insulators with bismuth, it took 0.45 eV off the gap in the median, and up to 1.7.", "HSE06 with spin–orbit coupling isn't set up here for magnets.", "The remaining notes are on the crystal's structure and ground state.", "A partly filled 5f shell has several states in r²SCAN, and a calculation can end in one that is up to 0.1 eV per atom above the lowest, with another gap and another ranking of the magnetic orders.", "The ground state's moments on neptunium are the spins alone, without the orbital moments that spin–orbit coupling brings. The real moments on neptunium, and their order, may be quite different, or they may vanish.", "r²SCAN puts the filled 5f levels of neptunium too high and the empty ones too low, so the real gap may be much wider than r²SCAN's.", "The ground state's band edges weren't searched for again with spin–orbit coupling, so its gap with that may be too wide. The ground state's two gaps alone don't show whether spin–orbit coupling has inverted the bands.", "r²SCAN can choose the wrong magnetic order, or give one to a crystal that really has none."], "caution": "The crystal's structure or ground state is in some doubt; see the notes after the results.", "values": {"band_gap_eV": 2.21, "gap_type": "indirect", "least_direct_gap_eV": 2.28, "band_gap_with_spin_orbit_eV": null}, "structure": {"cell": {"a": 7.16, "b": 12.438, "c": 7.01, "beta": 109.56}, "sites": [["Li", "2a", 0, 0, 0], ["Li", "4g", 0, 0.3192, 0], ["Bi", "4h", 0, 0.1652, 0.5], ["Np", "2d", 0, 0.5, 0.5], ["Se", "4i", 0.2513, 0, 0.762], ["Se", "8j", 0.2477, 0.1666, 0.2391]], "relaxed_in": "r²SCAN", "starting_structure": "a calculated one from the Alexandria database"}, "ground_state": {"method": "r²SCAN", "program": "dft", "energy_above_hull_meV_per_atom": 4, "band_gap_eV": 1.36, "band_gap_with_spin_orbit_eV": 0.67, "magnetic_order": "antiferromagnetic", "kind_of_order_is_decided_in_this_method": false}, "notes_on_the_results": {"notes": ["The remaining notes are on the crystal's structure and ground state.", "Its orders lie further apart than couplings of spins could put them, mostly by their fillings of the 5f orbitals, so the order is in doubt."]}, "run_times": {"this_property": ["HSE06 single point with band energies, 2 runs (24 atoms, 18 k-points, bands at 10 k-points, spin-polarised): 19 to 30 min each on 32 vCPUs (Intel Xeon).", "PBEsol+U single point, 2 runs (24 atoms, 4 k-points, spin-polarised): 18 s to 1.7 min each on 4 vCPUs (Intel Xeon).", "PBEsol+U search for the lowest filling of the orbitals (24 atoms, 4 k-points, spin-polarised, light settings): 84 s on 4 vCPUs (Intel Xeon).", "Together these used 26 vCPU-hours."]}}